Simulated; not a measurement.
{"formula": "PbFe2Cl8", "space_group": "C2/m", "property": "relaxed structure and formation energy", "method": {"name": "r²SCAN+U+rVV10 (U = 2.5 eV on Fe)", "program": "dft", "known_error": "On oxides and halides with a U in our tests, it missed measured formation enthalpies by 0.03 eV per atom and volumes by 2% on average. Its competing phases and elements may have used any of our builds. Put on one zero, their energies agreed within 0.13 meV per atom in nine of ten, but about one magnetic run in fifty ended in another state."}, "notes": ["A learned potential took the relaxation's first steps, and DFT finished it. No distortion of lower symmetry was looked for, except any that an order of spins or orbitals brings, so the crystal may be unstable against one.", "The values with spin–orbit coupling rest on a further run, with no atom moved and the spins started along c. All the others leave it out. In our tests on four compounds of Pb, formation energies lay 0.12 eV per atom below measured enthalpies on average without the coupling, and 0.03 below with it.", "The hull is built from a list of measured and predicted phases of these elements, in the same method. Most of those were relaxed by a learned potential and then loosely by DFT, which in a few left the potential's cell as it was.", "The energies of the metals with a U, and of O₂, F₂ and Cl₂, each have a shift that is fitted to measured formation enthalpies.", "A label such as Cl1 counts that element's sites, in the structure's order.", "The formation energy is relative to fcc Pb, Fe's fitted energy and Cl₂'s fitted energy.", "Its gap is called direct or indirect in the zone of the magnetic cell, which is twice as large as the crystal's primitive cell and folds its bands.", "In our tests on five chlorides and bromides, the gap in r²SCAN with a U was up to 1.5 eV too narrow.", "r²SCAN+U+rVV10 can choose the wrong magnetic order, or give one to a crystal that really has none."], "caution": "Some of these results are doubtful; see the notes after them.", "structure": {"cell": {"a": 12.684, "b": 7.167, "c": 6.976, "beta": 104.16}, "sites": [["Pb", "2a", 0, 0, 0], ["Fe", "4i", 0.2036, 0, 0.6797], ["Cl", "4i", 0.1747, 0, 0.351], ["Cl", "4i", 0.3791, 0, 0.7896], ["Cl", "8j", 0.1189, 0.2382, 0.7821]], "relaxed_in": "r²SCAN+U+rVV10 (U = 2.5 eV on Fe)", "before_relaxation": {"source": "a calculated one from the Alexandria database", "space_group": "C2/m", "cell": {"a": 13.247, "b": 9.037, "c": 6.636, "beta": 99.55}, "sites": [["Pb", "2a", 0, 0, 0], ["Fe", "4i", 0.1958, 0, 0.6564], ["Cl", "4i", 0.1819, 0, 0.3161], ["Cl", "4i", 0.3559, 0, 0.7848], ["Cl", "8j", 0.1128, 0.1936, 0.7637]]}}, "values": {"formation_energy_eV_per_atom": -1.082, "energy_above_hull_meV_per_atom": 64, "band_gap_eV": 2.51, "gap_is_direct": false, "least_direct_gap_eV": 2.53, "density_g_per_cm3": 3.25, "volume_Å3_per_atom": 27.95, "magnetic_order": "antiferromagnetic", "kind_of_order_is_decided_in_this_method": true, "net_moment_μB_per_formula_unit": 0.0, "formation_energy_with_spin_orbit_eV_per_atom": -1.052, "band_gap_with_spin_orbit_eV": 2.48, "dimensions_of_bonding": 1, "is_polar": false, "nearest_neighbours_Å": {"Fe–Cl": 2.17, "Pb–Cl": 2.87}, "neighbours": {"Pb": "6 Cl (2 at 2.87 and 4 at 2.94 Å) [PbCl₆ octahedron, angles 71 to 109°]", "Fe": "4 Cl (1 at 2.17 and 3 at 2.23 Å) [FeCl₄ tetrahedron, angles 100 to 115°]", "Cl1": "1 Fe at 2.23 Å and 1 Pb at 2.87 Å (Fe–Cl–Pb 141°)", "Cl2": "1 Fe at 2.17 Å", "Cl3": "1 Fe at 2.23 Å and 1 Pb at 2.94 Å (Fe–Cl–Pb 94°)"}, "shortest_distances_of_other_pairs_Å": {"Pb–Fe": 3.81}, "lowest_mixture_of_other_formulas": [{"formula": "FeCl3", "space_group": "R-3", "share_of_atoms": 0.727, "formation_energy_eV_per_atom": -1.054, "structure_is_from": "the Materials Project"}, {"formula": "PbCl2", "space_group": "Pnma", "share_of_atoms": 0.273, "formation_energy_eV_per_atom": -1.389, "structure_is_from": "the Materials Project"}], "energy_above_that_mixture_meV_per_atom": 64}, "notes_on_the_results": {"notes": ["The crystal's relaxation moved far from the starting structure.", "Through its 6 Cl, Pb shares edges with 2 Fe, and corners with 2 Fe. Through its 4 Cl, Fe shares an edge with 1 Pb, and a corner with 1 Pb.", "The strongest bonds, judged by their lengths, form chains, and the shortest contact between those is Cl–Cl at 3.52 Å.", "Another structure of this formula, one built by analogy with a form of SrFe₂Cl₈, in space group C2/c, lies 10 meV per atom below the crystal. That structure has a formation energy of −1.092 eV per atom and 27.7 Å³ per atom, and is listed with 22 atoms in its primitive cell. On its own mesh of k-points, that structure's gap is 2.6 eV in r²SCAN+U+rVV10 (a full calculation may find another magnetic order, and a gap that differs by about 1 eV).", "Occupations of the d shells' natural orbitals, out of 1 for each spin, with U = 2.5 eV on Fe: Fe, majority 1.00 × 4, 0.99 and minority 0.26, 0.25, 0.22, 0.13, 0.12."]}, "run_times": {"relaxation_and_ground_state": ["The learned potential PET-OMat, first guess at the structure, which DFT may not use (11 atoms): 8 s on 4 vCPUs (AMD EPYC).", "r²SCAN+U+rVV10 single point, 11 runs: from 15 s (22 atoms, 32 k-points, spin-polarised, light settings) to 29 s (11 atoms, 64 k-points, spin-polarised, light settings) on 4 vCPUs, summing to 3.9 min.", "r²SCAN+U+rVV10 single point, 12 runs (spin-polarised, light settings): from 6 s (22 atoms, 25 k-points) to 19 s (22 atoms, 32 k-points) on 16 vCPUs, summing to 1.9 min.", "r²SCAN+U+rVV10 relaxation (11 atoms, 30 k-points, spin-polarised, 10 steps): 56 s on 4 vCPUs (Intel Xeon 6975P-C).", "r²SCAN+U+rVV10 relaxation, 2 runs (11 atoms, spin-polarised, 2 steps): 3 s (48 k-points) and 3 s (135 k-points) on one H100 GPU.", "r²SCAN+U+rVV10 relaxation, 2 runs (spin-polarised): 11 s (11 atoms, 144 k-points, 2 steps) and 24 s (22 atoms, 72 k-points, 5 steps) on 16 vCPUs (AMD EPYC).", "r²SCAN+U+rVV10 single point with band energies, 2 runs (22 atoms, 72 k-points, spin-polarised): 43 s (bands at 79 k-points) and 86 s (bands at 70 k-points) on 16 vCPUs.", "r²SCAN+U+rVV10 single point with band energies (22 atoms, 12 k-points, bands at 14 k-points, spin-polarised): 22 s on 4 vCPUs (AMD EPYC).", "r²SCAN+U+rVV10+SOC single point with band energies (22 atoms, 12 k-points, bands at 14 k-points): 1.8 min on 4 vCPUs (Intel Xeon Platinum 8488C).", "Together these used 1.7 vCPU-hours and 7 s of an H100."]}}